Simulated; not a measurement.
{"material": "amorphous SiO₂/largely crystalline HfO₂ with an oxide layer of 50% B and 50% Mo", "family": "dipole layers between amorphous silica and largely crystalline hafnia", "design": {"dopant": "Mo", "codopant": "B", "share": 50}, "added_cations_1e14_per_cm2": {"B": 3.63, "Mo": 3.63}, "method": "Learned potentials made this structure. NEP89 quenched the two films, and PET-MAD relaxed them, and then, with every mass set to 25 u, melted the middle of the stack at 5000 K, held it at 3200 K for 4.5 ps, cooled it to 1400 K in 9 ps and then to 100 K, and relaxed it. r²SCAN at 500 eV (PAW, Γ point, dipole correction) then relaxed it for up to 12 steps, towards 0.12 eV/Å. Atoms tagged 0 stayed where the potentials put them, and those tagged 2 moved as one body. The undoped stacks' and crystalline oxides' values were calculated beforehand in the DFT code, with the same PAW files. A threshold shift is the vacuum step of a blank, which is the same stack with a layer of HfO₂, less this stack's.", "check_against_measurements": "This method missed its check: for six elements, differences between mean shifts were 0.32 V off, where 0.25 was allowed and predicting no change gives 0.44. That supports a large change's direction, and not its size. The other quantities are unchecked. No measured shift was compared for B. No measured shift was compared for Mo.", "limits": "There is no silicon channel, gate metal or fixed charge, and the layer was put at the interface by hand. The potentials have no explicit long-range electrostatics. PET-MAD's energies favour large dipoles more than r²SCAN's do, so it probably exaggerates differences between layers. The slab's free faces can set its gap. The melt's height is fixed by an assumed volume for each oxide, which the added thickness mostly repeats.", "note": "This is one small glass. Its step scatters from glass to glass by 0.6 to 1.2 V, depending on the layer, so only the mean of many is a prediction. A state's shares are as the DFT code divides it among the atoms, and another division would give other shares.", "zero_of_the_shifts": "The blank only adds HfO₂ to HfO₂, which should shift nothing, yet its vacuum step lies 0.26 ± 0.05 V from that of the stack with no layer, for an unknown cause. So the zero of these shifts is unsure by about that much, and those from the blank were mostly more negative than the measured ones. This layer's mean shift is negative from the blank and positive from the stack with no layer, so the calculation doesn't show which way it moves a threshold.", "threshold_shift_of_all_cells_V": {"mean": -0.224, "standard_error": 0.072, "cells": 122, "mean_from_the_stack_with_no_layer": 0.048}, "r2SCAN": {"vacuum_step_hafnia_less_silica_eV": -1.414, "slab_gap_eV": 1.696, "highest_filled_state_shares": {"O": 0.96, "Si": 0.0, "Hf": 0.04, "B": 0.0, "Mo": 0.0}, "lowest_empty_state_shares": {"O": 0.37, "Si": 0.02, "Hf": 0.0, "B": 0.0, "Mo": 0.61}, "threshold_shift_V": -0.481, "largest_force_left_eV_per_angstrom": 0.091, "dopants": {"B": {"effective_coordination_number": 2.99, "oxygen_bond_angstrom": 1.362, "share_of_its_oxygens_on_Si": 0.6, "share_of_its_oxygens_on_Hf": 0.2}, "Mo": {"effective_coordination_number": 4.47, "oxygen_bond_angstrom": 1.825, "share_of_its_oxygens_on_Si": 0.28, "share_of_its_oxygens_on_Hf": 0.56}}, "Si_O_Si_bridges": 42, "oxygens_on_one_Si": 12, "O_O_bonds": 0}, "structure_from_the_learned_potentials": {"cell_angstrom": [10.5, 10.5, 30.0], "elements": "O O O O Si Si O Si Si Si Si O O Si O O O O Si O O O Si O O O Si Si O Si Si Si Si O O O O Si O O O Si O Si O O O O Si O O O O O O Si Si O Si O O O O O Si O O O O Si O O Hf O O O O O O O O O O O O O O Hf O Hf O Hf O O Hf O O O O O Hf Hf O Hf O O O O O Hf O Hf Hf Hf O Hf O Hf O Hf O O O O O O Hf Hf Hf O Hf O O O Hf Hf Hf O O O O Hf Hf O B Mo B O O Mo O O O O O O B O O O O O Mo O O O O O Mo B", "tags": "11100110101111110100100100100100010101110111101110000011010011101010010111211112112221122211221212112121222222211222121212121112221211212112111211111111111111111111111111", "positions_angstrom": [[1.432, 3.81, 11.119], [0.364, 5.889, 13.576], [3.782, 1.124, 14.189], [1.158, 9.436, 7.421], [10.282, 9.322, 8.228], [6.764, 6.055, 12.507], [3.372, 9.797, 12.815], [3.871, 9.848, 6.736], [0.798, 2.64, 12.083], [7.702, 5.45, 6.687], [4.043, 0.129, 9.585], [4.145, 6.539, 11.183], [0.977, 6.572, 10.572], [9.418, 6.635, 13.372], [6.454, 7.494, 13.165], [9.828, 2.264, 11.567], [6.388, 6.367, 6.488], [1.243, 8.973, 11.922], [8.786, 3.986, 9.08], [4.925, 8.612, 6.566], [10.229, 4.59, 9.378], [4.45, 1.598, 9.057], [5.206, 7.167, 7.249], [7.653, 1.005, 10.678], [5.641, 7.363, 8.814], [8.546, 9.056, 5.648], [4.031, 5.984, 12.741], [4.771, 2.083, 7.544], [7.656, 3.997, 5.953], [1.134, 5.022, 10.022], [1.164, 9.407, 5.81], [3.706, 4.853, 8.144], [9.131, 0.048, 6.051], [4.868, 4.921, 9.287], [3.899, 6.18, 7.208], [7.964, 3.591, 10.387], [9.299, 10.493, 7.68], [8.245, 2.355, 11.374], [7.057, 9.839, 12.535], [5.459, 5.195, 12.974], [9.624, 7.906, 7.767], [0.296, 8.007, 11.04], [3.744, 7.252, 13.719], [6.396, 0.27, 11.39], [5.356, 10.046, 10.375], [0.422, 7.996, 5.402], [2.727, 0.171, 10.472], [6.713, 6.169, 10.886], [5.341, 6.291, 10.04], [3.931, 3.467, 7.312], [6.352, 2.299, 7.412], [4.395, 0.877, 6.501], [0.125, 0.099, 5.344], [2.744, 9.601, 5.551], [7.406, 1.738, 16.503], [2.148, 10.302, 11.912], [9.46, 7.758, 6.131], [9.59, 7.612, 12.072], [7.792, 2.586, 6.758], [8.871, 6.288, 5.911], [7.498, 2.647, 12.785], [5.55, 1.434, 12.182], [8.236, 5.574, 12.971], [8.246, 1.367, 5.768], [6.514, 8.966, 13.801], [8.867, 2.793, 7.969], [1.49, 1.211, 12.345], [2.251, 5.004, 8.843], [7.91, 5.144, 8.293], [3.482, 7.317, 15.311], [3.472, 9.816, 8.324], [10.407, 9.043, 9.823], [0.304, 4.404, 20.724], [7.363, 8.828, 15.154], [1.539, 9.678, 24.653], [3.195, 8.648, 18.587], [1.955, 4.468, 19.594], [5.962, 4.466, 16.398], [6.113, 4.547, 18.942], [6.781, 6.179, 24.656], [1.051, 6.817, 18.346], [1.281, 3.04, 17.698], [1.853, 7.927, 22.836], [9.596, 9.682, 24.604], [9.593, 6.187, 24.611], [0.465, 10.019, 20.416], [2.518, 6.044, 15.678], [5.634, 0.93, 24.225], [4.384, 4.437, 22.643], [8.226, 6.183, 23.134], [5.657, 9.544, 20.621], [4.21, 8.108, 20.373], [4.383, 0.93, 22.638], [7.109, 4.432, 22.84], [7.343, 8.23, 20.065], [7.108, 0.931, 22.84], [0.518, 6.331, 21.019], [4.339, 6.19, 24.601], [7.563, 6.265, 21.039], [3.926, 2.956, 18.267], [5.638, 4.431, 24.228], [6.161, 1.131, 20.806], [7.108, 7.931, 22.843], [3.988, 4.316, 20.056], [1.857, 0.93, 22.836], [9.636, 0.931, 22.65], [9.595, 2.681, 24.605], [6.782, 9.681, 24.656], [1.854, 4.434, 22.83], [2.971, 9.679, 23.12], [4.34, 9.682, 24.593], [2.083, 0.915, 20.48], [1.939, 5.296, 17.688], [0.391, 0.929, 24.231], [9.635, 4.434, 22.651], [5.633, 7.93, 24.229], [9.427, 1.144, 18.474], [0.392, 4.43, 24.232], [8.099, 9.989, 20.995], [0.389, 7.928, 24.234], [5.749, 7.356, 19.206], [1.538, 6.176, 24.654], [8.04, 2.37, 21.057], [1.538, 2.683, 24.647], [2.993, 9.667, 21.037], [3.08, 2.59, 21.008], [5.95, 2.824, 17.436], [2.974, 6.181, 23.123], [8.224, 9.681, 23.132], [4.341, 2.682, 24.592], [7.348, 4.346, 20.469], [6.782, 2.681, 24.652], [9.084, 7.806, 19.345], [3.829, 5.574, 18.21], [8.226, 2.681, 23.131], [0.37, 7.897, 19.869], [2.973, 2.682, 23.118], [6.478, 1.49, 18.954], [2.669, 3.359, 15.597], [9.636, 7.928, 22.65], [9.177, 4.351, 19.689], [5.816, 6.146, 17.389], [9.49, 0.911, 20.436], [4.383, 7.93, 22.64], [4.108, 10.38, 13.763], [2.66, 2.247, 17.024], [6.24, 2.218, 13.09], [5.601, 3.083, 20.879], [5.171, 9.716, 14.308], [8.314, 0.352, 17.265], [7.509, 9.53, 18.158], [7.526, 6.936, 16.615], [0.647, 9.266, 17.828], [4.816, 7.303, 16.151], [9.367, 10.291, 16.062], [3.613, 6.211, 20.915], [4.726, 1.787, 14.91], [2.615, 8.634, 15.815], [4.647, 1.732, 16.27], [5.746, 2.465, 14.325], [2.067, 0.662, 16.257], [2.86, 4.953, 13.21], [1.434, 4.699, 14.506], [0.527, 4.737, 15.997], [0.485, 2.238, 20.692], [0.742, 3.261, 13.603], [9.075, 7.263, 14.802], [2.622, 0.684, 18.566], [2.237, 9.589, 17.374], [7.985, 7.647, 15.584]]}, "structure_after_r2SCAN": {"cell_angstrom": [10.5, 10.5, 30.0], "elements": "O O O O Si Si O Si Si Si Si O O Si O O O O Si O O O Si O O O Si Si O Si Si Si Si O O O O Si O O O Si O Si O O O O Si O O O O O O Si Si O Si O O O O O Si O O O O Si O O Hf O O O O O O O O O O O O O O Hf O Hf O Hf O O Hf O O O O O Hf Hf O Hf O O O O O Hf O Hf Hf Hf O Hf O Hf O Hf O O O O O O Hf Hf Hf O Hf O O O Hf Hf Hf O O O O Hf Hf O B Mo B O O Mo O O O O O O B O O O O O Mo O O O O O Mo B", "tags": "11100110101111110100100100100100010101110111101110000011010011101010010111211112112221122211221212112121222222211222121212121112221211212112111211111111111111111111111111", "positions_angstrom": [[1.449, 3.895, 11.163], [0.406, 5.984, 13.592], [3.858, 1.256, 14.274], [1.158, 9.436, 7.421], [10.282, 9.322, 8.228], [6.814, 6.172, 12.534], [3.388, 9.944, 12.884], [3.871, 9.848, 6.736], [0.844, 2.742, 12.161], [7.702, 5.45, 6.687], [4.056, 0.132, 9.586], [4.174, 6.614, 11.172], [0.988, 6.612, 10.554], [9.471, 6.742, 13.38], [6.549, 7.618, 13.191], [9.86, 2.378, 11.669], [6.388, 6.367, 6.488], [1.303, 9.022, 11.917], [8.786, 3.986, 9.08], [4.925, 8.612, 6.566], [10.239, 4.58, 9.381], [4.45, 1.598, 9.057], [5.206, 7.167, 7.249], [7.698, 1.096, 10.68], [5.641, 7.363, 8.814], [8.546, 9.056, 5.648], [4.083, 6.139, 12.751], [4.771, 2.083, 7.544], [7.656, 3.997, 5.953], [1.135, 5.055, 10.023], [1.164, 9.407, 5.81], [3.706, 4.853, 8.144], [9.131, 0.048, 6.051], [4.867, 4.937, 9.3], [3.899, 6.18, 7.208], [7.98, 3.644, 10.404], [9.299, 10.493, 7.68], [8.29, 2.428, 11.403], [7.114, 9.945, 12.504], [5.497, 5.348, 13.022], [9.624, 7.906, 7.767], [0.343, 8.059, 11.036], [3.819, 7.446, 13.674], [6.427, 0.362, 11.373], [5.391, 10.101, 10.381], [0.422, 7.996, 5.402], [2.76, 0.199, 10.493], [6.73, 6.221, 10.908], [5.362, 6.307, 10.045], [3.931, 3.467, 7.312], [6.352, 2.299, 7.412], [4.395, 0.877, 6.501], [0.125, 0.099, 5.344], [2.744, 9.601, 5.551], [7.514, 1.941, 16.419], [2.175, 10.378, 11.94], [9.46, 7.758, 6.131], [9.633, 7.692, 12.064], [7.792, 2.586, 6.758], [8.871, 6.288, 5.911], [7.527, 2.739, 12.791], [5.581, 1.52, 12.184], [8.283, 5.683, 13.003], [8.246, 1.367, 5.768], [6.595, 9.106, 13.79], [8.867, 2.793, 7.969], [1.523, 1.298, 12.353], [2.251, 5.004, 8.843], [7.91, 5.144, 8.293], [3.608, 7.558, 15.274], [3.472, 9.816, 8.324], [10.43, 9.078, 9.821], [0.587, 4.85, 20.735], [7.503, 9.054, 15.109], [1.85, 10.137, 24.634], [3.543, 9.082, 18.54], [2.236, 4.881, 19.609], [6.256, 4.767, 16.412], [6.336, 4.952, 18.946], [7.092, 6.638, 24.636], [1.392, 7.244, 18.428], [1.513, 3.397, 17.774], [2.164, 8.386, 22.817], [9.908, 10.142, 24.584], [9.904, 6.646, 24.591], [0.755, 10.489, 20.444], [2.623, 6.313, 15.668], [5.945, 1.389, 24.205], [4.695, 4.896, 22.624], [8.537, 6.642, 23.114], [5.948, 9.984, 20.607], [4.514, 8.545, 20.348], [4.694, 1.389, 22.619], [7.42, 4.891, 22.821], [7.622, 8.706, 19.968], [7.419, 1.39, 22.82], [0.858, 6.757, 21.081], [4.65, 6.649, 24.582], [7.844, 6.698, 21.009], [4.166, 3.329, 18.262], [5.949, 4.89, 24.208], [6.477, 1.561, 20.813], [7.419, 8.391, 22.823], [4.276, 4.747, 20.05], [2.168, 1.389, 22.816], [9.947, 1.39, 22.63], [9.906, 3.14, 24.585], [7.093, 10.141, 24.636], [2.165, 4.893, 22.811], [3.282, 10.138, 23.1], [4.652, 10.141, 24.574], [2.377, 1.354, 20.477], [2.143, 5.682, 17.714], [0.702, 1.388, 24.211], [9.946, 4.893, 22.631], [5.944, 8.39, 24.209], [9.619, 1.494, 18.438], [0.703, 4.889, 24.212], [8.369, 10.477, 20.966], [0.7, 8.387, 24.215], [6.012, 7.752, 19.186], [1.849, 6.635, 24.635], [8.355, 2.832, 21.039], [1.849, 3.142, 24.628], [3.278, 10.097, 21.012], [3.382, 3.023, 20.992], [6.142, 3.123, 17.411], [3.285, 6.64, 23.103], [8.535, 10.14, 23.113], [4.652, 3.141, 24.573], [7.639, 4.797, 20.432], [7.093, 3.14, 24.632], [9.438, 8.28, 19.441], [4.057, 5.93, 18.165], [8.537, 3.14, 23.111], [0.716, 8.348, 19.963], [3.284, 3.142, 23.098], [6.813, 1.898, 18.941], [2.826, 3.628, 15.596], [9.947, 8.387, 22.63], [9.479, 4.82, 19.667], [6.011, 6.473, 17.38], [9.787, 1.377, 20.412], [4.694, 8.389, 22.621], [4.168, 10.529, 13.798], [2.864, 2.578, 17.089], [6.263, 2.331, 13.076], [5.906, 3.493, 20.878], [5.255, 9.861, 14.29], [8.466, 0.673, 17.292], [7.652, 9.848, 18.196], [7.738, 7.289, 16.702], [0.924, 9.64, 17.909], [4.988, 7.511, 16.046], [9.483, 10.502, 16.134], [3.901, 6.65, 20.891], [4.804, 1.968, 14.941], [2.799, 8.908, 15.803], [4.79, 1.988, 16.307], [5.771, 2.659, 14.293], [2.232, 0.995, 16.304], [2.903, 5.128, 13.221], [1.532, 4.86, 14.547], [0.678, 4.987, 16.067], [0.778, 2.69, 20.673], [0.848, 3.377, 13.684], [9.174, 7.437, 14.783], [2.891, 1.061, 18.571], [2.487, 9.925, 17.348], [8.14, 7.908, 15.586]]}, "run_times": ["melt and quench of 2 cells with the learned potential PET-MAD, 64 runs (170 atoms): 2,168 to 5,358 s each on 4 vCPUs (AMD EPYC, Intel Xeon).", "r²SCAN relaxation, 128 runs (170 atoms): 112 to 1,341 s each on 16 vCPUs (AMD EPYC, Intel Xeon).", "HSE06 single point, 4 runs (170 atoms): 652 to 922 s each on 16 vCPUs (AMD EPYC, Intel Xeon)."]}